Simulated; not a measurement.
{"formula": "La(SeO3)F", "space_group": "P2_1/c", "property": "refractive index and optical absorption", "method": {"name": "r²SCAN by independent particles, moved to HSE06's gap, without excitons, local fields, phonons or spin–orbit coupling", "program": "dft", "known_error": "In our tests on 54 crystals with direct gaps over 1.2 eV, it missed the refractive index measured below the gap by 3% on average, while Abbe numbers were about a quarter too high, and absorption near the edge was often only half the measured."}, "notes": ["Local fields, which are strong in a molecule or a molecular ion, would lower the index most along its bonds, and can halve the birefringence. r²SCAN misplaces the f levels of La, so the transitions from or to them are unreliable.", "Coordinates of k are in the reciprocal axes of the conventional cell.", "The remaining notes are on the crystal's structure and ground state.", "A crystal with this formula and space group has been made, but this one began from another, predicted structure, and needn't have the same arrangement of atoms.", "The gap in r²SCAN is typically 20 to 30% too narrow, by our tests."], "structure": {"cell": {"a": 6.918, "b": 7.191, "c": 7.596, "beta": 102.03}, "sites": [["La", "4e", 0.1521, 0.129, 0.3181], ["Se", "4e", 0.3481, 0.6101, 0.2874], ["O", "4e", 0.1807, 0.0389, 0.6523], ["O", "4e", 0.1817, 0.7113, 0.7804], ["O", "4e", 0.4922, 0.6772, 0.1457], ["F", "4e", 0.1732, 0.1111, 0.0135]], "relaxed_in": "r²SCAN", "starting_structure": "a guess, made by putting other elements into another crystal's structure, and relaxing or resizing it with learned potentials"}, "values": {"refractive_index_at_long_wavelengths": 1.82, "electronic_permittivity": 3.33, "refractive_index_at_589_nm": 1.85, "refractive_index_at_589_nm_by_polarisation": {"at 27° from c": 1.76, "along b": 1.86, "at 15° from a": 1.93}, "birefringence_at_long_wavelengths": 0.156, "birefringence_at_589_nm": 0.166, "abbe_number": 44, "onset_of_direct_absorption_at_1_per_μm_eV": 5.98, "onset_above_band_gap_eV": 0.12, "onset_of_direct_absorption_at_10_per_μm_eV": 6.18, "direct_absorption_at_589_nm_per_μm": 0, "efficiency_of_an_ideal_solar_cell_0.5_μm_thick_by_direct_absorption_percent": 0.0}, "ground_state": {"method": "r²SCAN", "program": "dft", "energy_above_hull_meV_per_atom": 22, "magnetic_order": "none"}, "notes_on_the_results": {"notes": ["Every transition is moved up by 1.11 eV, which makes the least direct gap 5.97 eV, as in HSE06. The band gap in HSE06 is 5.86 eV, and without phonons nothing is absorbed between the two.", "The transition across r²SCAN's least direct gap, at a point near k = (0.03, 0.28, 0.23), is weak: its Kane energy 2|p|²/m is 0.02 eV, as a mean over polarisations. The first transition at that point whose mean Kane energy is 1 eV or more lies 1.88 eV higher.", "The polarisations' onsets lie close together: their spread, from where one reaches 1 per μm to where all do, is 0.08 eV.", "Up to 13 eV, the mean ε₂, smoothed by 0.1 eV, has peaks of 3.5 at 7.9 eV, 4.0 at 9.5 eV and 4.3 at 11.1 eV.", "The onsets share the error of HSE06's gap. In our tests on crystals other than halides to which it gave 4 to 6 eV, HSE06 missed 14 measured band gaps by 0.4 eV on average, nearly always too narrow, and 28 edges of absorption by as much, either way.", "The remaining notes are on the crystal's structure and ground state.", "Another structure of this formula, one from the Materials Project in space group P2_1/c too but with its atoms arranged differently, lies 18 meV per atom below the crystal."]}, "run_times": {"this_property": ["HSE06 single point with band energies (24 atoms, 16 k-points, bands at 7 k-points): 19 s on 16 vCPUs (AMD EPYC).", "r²SCAN single point with independent-particle optics (24 atoms, 48 k-points, 229 bands, k·p interpolation between the k-points): 2.8 min on 4 vCPUs (Intel Xeon).", "r²SCAN single point with independent-particle optics (24 atoms, 48 k-points, 1 k-point for the optics, 96 empty bands): 65 s on 4 vCPUs (Intel Xeon).", "Together these used 21 vCPU-minutes."]}}